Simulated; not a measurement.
{"material": "W(110) on C-ended MoC(0001) (tungsten carbide structure)", "family": "metal films on conducting carbides and nitrides", "design": {"metal": "W(110)", "substrate": "MoC(0001):C"}, "interface": "W(110) on C-ended MoC(0001) (tungsten carbide structure)", "metal_structure": "bcc", "model": "A clean film on a clean face, at 0 K. It is strained to a common cell with at least six of its atoms to a layer, and never to a smaller one or a multiple of that, even where the two lattices match, so it usually meets the face at many different sites. The work of adhesion is the work to part them, or twice the metal's surface energy if that is less. The contact angle follows from it by the Young–Dupré equation.", "method": "r²SCAN+rVV10 with PAW at 450 eV, in the DFT code. The learned potential PET-MAD searched for the face's reconstruction and the film's placing, and DFT relaxed the lowest that it found, with the ceramic's lower half held and the film's outer layers rigid. There is no dipole correction. Each material's crystal and surface energy, and an insulator's band edges, were calculated once beforehand, and aren't among this design's timed runs.", "check_against_measurements": {"summary": "The work of adhesion was compared with published wetting, mostly read at second hand (Samsonov 1980, Xiao 1996, Nicholas 1998, Frage 2002, and others). Nearly all is of liquid drops, whose works were divided by 0.78, the median ratio of the liquids' measured tensions to the calculated surface energies. Only six pairs on these crystals were scored, too few for a verdict. Changes between Ag, Cu, Co and Ni on TiN were 0.89 J/m² off, against 1.68 for predicting none. The one change of substrate was 2.7 J/m² off, against a single doubtful angle for Co on ZrN, so the least change is supported only for a change of metal. On TiN and TiC, Ag, Cu, Co and Sn came out 0.5 to 1.2 J/m² too high. Pairs that reacted in the laboratory or were disputed were left out, though some are allowed here, such as Co on TiC. The angle was not scored, and the height is unchecked. Those six are all on the rock salt structure. Two that were found later, Cu on Mo₂C and Ag on Ti₂SnC, were missed by 0.1 and 0.2 J/m². The second was calculated to wet fully, so its value is just twice silver's surface energy. The other structures are unchecked, as are films of Sb, Bi and compounds.", "properties": {"work of adhesion": {"bar": "missed, with an error in a change of 1.30 J/m² where at most 0.45 was allowed, on 4 independent changes where 8 were needed", "least_change_taken_as_resolved": "1.5 J/m²"}}}, "warnings": ["This face's ending names its highest atoms, or an ionic crystal's highest cation, which needn't make up its whole outer plane."], "work_of_adhesion_J_per_m2": 7.82, "work_to_part_J_per_m2": 8.56, "work_to_part_before_sides_relax_J_per_m2": 10.53, "work_to_part_by_PET_MAD_J_per_m2": 8.38, "given_back_as_sides_relax_J_per_m2": {"film": 0.3, "ceramic": 1.67}, "contact_angle_degrees": 0, "metal_surface_energy_J_per_m2": 3.91, "ceramic_surface_energy_mean_of_both_faces_J_per_m2": 5.04, "first_layer_above_highest_ceramic_atom_angstrom": 1.42, "first_layer_to_nearest_ceramic_atom": {"W–Mo": {"least_angstrom": 2.84, "mean_angstrom": 2.95, "film_atoms": 14, "film_atoms_near_the_least": 14, "near_means_within_angstrom": 0.35}, "W–C": {"least_angstrom": 2.01, "mean_angstrom": 2.1, "film_atoms": 14, "film_atoms_near_the_least": 14, "near_means_within_angstrom": 0.35}}, "in_the_top_angstrom_of_a_cell_of_the_bare_face": "1 C", "area_angstrom2": 95.1, "film_principal_strains": [-0.0052, -0.034], "angle_as_laid_between_film_shortest_in_plane_bond_and_face_shortest_repeat_degrees": 0.0, "k_mesh": [4, 2, 1], "crystals": ["MoC is indexed in P-6m2, with a = 2.906 Å, c = 2.815 Å, as DFT relaxed it. It started from the Materials Project's entry mp-2305, which PET-MAD relaxed first."], "structure_relaxed_by_PET_MAD": {"cell_angstrom": [[-1.453, 7.55, 0.0], [-11.624, -5.033, 0.0], [0.0, 0.0, 26.305]], "elements": ["Mo", "Mo", "Mo", "Mo", "Mo", "Mo", "Mo", "Mo", "Mo", "Mo", "Mo", "Mo", "Mo", "C", "C", "C", "C", "C", "C", "C", "C", "C", "C", "C", "C", "C", "Mo", "Mo", "Mo", "Mo", "Mo", "Mo", "Mo", "Mo", "Mo", "Mo", "Mo", "Mo", "Mo", "C", "C", "C", "C", "C", "C", "C", "C", "C", "C", "C", "C", "C", "Mo", "Mo", "Mo", "Mo", "Mo", "Mo", "Mo", "Mo", "Mo", "Mo", "Mo", "Mo", "Mo", "C", "C", "C", "C", "C", "C", "C", "C", "C", "C", "C", "C", "C", "W", "W", "W", "W", "W", "W", "W", "W", "W", "W", "W", "W", "W", "W", "W", "W", "W", "W", "W", "W", "W", "W", "W", "W", "W", "W", "W", "W", "W", "W", "W", "W", "W", "W", "W", "W", "W", "W", "W", "W", "W", "W", "W", "W", "W", "W", "W", "W", "W", "W", "W", "W", "W", "W", "W", "W"], "positions_angstrom": [[-10.171, -2.516, 5.5], [-11.624, 0.0, 5.5], [-7.265, -2.516, 5.5], [-8.718, 0.0, 5.5], [-10.171, 2.517, 5.5], [-5.812, 0.0, 5.5], [-7.265, 2.517, 5.5], [-2.906, 0.0, 5.5], [-4.359, 2.517, 5.5], [-5.812, 5.034, 5.5], [-11.624, -5.033, 5.5], [-1.453, 2.517, 5.5], [-2.906, 5.034, 5.5], [-10.171, -0.839, 6.826], [-11.624, 1.678, 6.826], [-7.265, -0.839, 6.826], [-8.718, 1.678, 6.826], [-8.718, -3.356, 6.826], [-5.812, 1.678, 6.826], [-7.265, 4.194, 6.826], [-2.906, 1.678, 6.826], [-4.359, 4.194, 6.826], [-4.359, -0.839, 6.826], [-11.624, -3.356, 6.826], [-1.453, 4.194, 6.826], [-2.906, 6.711, 6.826], [-10.171, -2.517, 8.279], [-11.624, -0.0, 8.279], [-7.265, -2.517, 8.279], [-8.718, -0.0, 8.279], [-10.171, 2.517, 8.279], [-5.812, -0.0, 8.279], [-7.265, 2.517, 8.279], [-2.906, -0.0, 8.279], [-4.359, 2.517, 8.279], [-5.812, 5.033, 8.279], [0.0, 0.0, 8.279], [-1.453, 2.517, 8.279], [-2.906, 5.033, 8.279], [-10.163, -0.842, 9.678], [-11.614, 1.661, 9.67], [-7.262, -0.81, 9.721], [-8.716, 1.702, 9.698], [-8.712, -3.342, 9.687], [-5.832, 1.688, 9.74], [-7.272, 4.217, 9.734], [-2.913, 1.672, 9.667], [-4.372, 4.197, 9.688], [-4.373, -0.83, 9.725], [-11.608, -3.379, 9.662], [-1.437, 4.174, 9.659], [-2.904, 6.699, 9.666], [-10.185, -2.536, 11.09], [-11.617, -0.042, 11.087], [-7.31, -2.461, 11.129], [-8.764, 0.036, 11.109], [-10.207, 2.527, 11.094], [-5.829, 0.056, 11.2], [-7.307, 2.579, 11.153], [-2.869, -0.01, 11.124], [-4.354, 2.53, 11.144], [-5.811, 5.07, 11.185], [-1.432, 7.498, 11.08], [-1.415, 2.47, 11.064], [-2.857, 4.998, 11.081], [-10.228, -0.898, 12.486], [-11.639, 1.577, 12.484], [-7.397, -0.73, 12.544], [-8.846, 1.737, 12.498], [-8.809, -3.356, 12.492], [-5.86, 1.827, 12.602], [-7.363, 4.338, 12.583], [-2.781, 1.712, 12.338], [-4.212, 4.258, 12.372], [-4.244, -0.728, 12.497], [-11.586, -3.488, 12.472], [-1.365, 4.058, 12.444], [-2.793, 6.64, 12.397], [-2.713, 4.417, 14.016], [-1.375, 2.133, 13.935], [-1.433, 7.308, 13.931], [-5.242, 3.589, 13.954], [-3.955, 1.278, 13.926], [-4.038, 6.64, 14.069], [-7.72, 2.797, 14.024], [-6.461, 0.504, 14.139], [-5.103, -1.708, 14.076], [-10.332, 2.512, 13.938], [-8.973, 0.074, 13.952], [-7.596, -2.358, 13.971], [-0.038, 4.879, 13.933], [-10.264, -2.597, 13.935], [-2.039, 5.676, 16.286], [-0.698, 3.339, 16.274], [0.656, 0.993, 16.277], [-4.64, 5.073, 16.311], [-3.301, 2.763, 16.249], [-1.945, 0.455, 16.262], [-7.217, 4.449, 16.333], [-5.866, 2.143, 16.332], [-4.527, -0.162, 16.346], [-9.817, 3.953, 16.297], [-8.472, 1.59, 16.329], [-7.126, -0.773, 16.353], [-11.07, 1.147, 16.281], [-9.725, -1.226, 16.289], [-2.665, 4.171, 18.569], [-1.316, 1.834, 18.569], [-1.42, 7.047, 18.569], [-5.26, 3.632, 18.569], [-3.91, 1.295, 18.569], [-4.014, 6.508, 18.569], [-7.854, 3.093, 18.569], [-6.505, 0.756, 18.569], [-5.156, -1.581, 18.569], [-10.449, 2.553, 18.569], [-9.1, 0.217, 18.569], [-7.75, -2.12, 18.569], [-0.07, 4.711, 18.569], [-10.345, -2.66, 18.569], [-2.042, 5.609, 20.805], [-0.693, 3.272, 20.805], [0.656, 0.936, 20.805], [-4.637, 5.07, 20.805], [-3.288, 2.733, 20.805], [-1.939, 0.396, 20.805], [-7.232, 4.531, 20.805], [-5.882, 2.194, 20.805], [-4.533, -0.143, 20.805], [-9.826, 3.992, 20.805], [-8.477, 1.655, 20.805], [-7.128, -0.682, 20.805], [-11.072, 1.115, 20.805], [-9.722, -1.222, 20.805]]}, "structure_relaxed_by_DFT": {"cell_angstrom": [[-1.453, 7.55, 0.0], [-11.624, -5.033, 0.0], [0.0, 0.0, 26.305]], "elements": ["Mo", "Mo", "Mo", "Mo", "Mo", "Mo", "Mo", "Mo", "Mo", "Mo", "Mo", "Mo", "Mo", "C", "C", "C", "C", "C", "C", "C", "C", "C", "C", "C", "C", "C", "Mo", "Mo", "Mo", "Mo", "Mo", "Mo", "Mo", "Mo", "Mo", "Mo", "Mo", "Mo", "Mo", "C", "C", "C", "C", "C", "C", "C", "C", "C", "C", "C", "C", "C", "Mo", "Mo", "Mo", "Mo", "Mo", "Mo", "Mo", "Mo", "Mo", "Mo", "Mo", "Mo", "Mo", "C", "C", "C", "C", "C", "C", "C", "C", "C", "C", "C", "C", "C", "W", "W", "W", "W", "W", "W", "W", "W", "W", "W", "W", "W", "W", "W", "W", "W", "W", "W", "W", "W", "W", "W", "W", "W", "W", "W", "W", "W", "W", "W", "W", "W", "W", "W", "W", "W", "W", "W", "W", "W", "W", "W", "W", "W", "W", "W", "W", "W", "W", "W", "W", "W", "W", "W", "W", "W"], "positions_angstrom": [[-10.171, -2.516, 5.5], [-11.624, 0.0, 5.5], [-7.265, -2.516, 5.5], [-8.718, 0.0, 5.5], [-10.171, 2.517, 5.5], [-5.812, 0.0, 5.5], [-7.265, 2.517, 5.5], [-2.906, 0.0, 5.5], [-4.359, 2.517, 5.5], [-5.812, 5.034, 5.5], [-11.624, -5.033, 5.5], [-1.453, 2.517, 5.5], [-2.906, 5.034, 5.5], [-10.171, -0.839, 6.826], [-11.624, 1.678, 6.826], [-7.265, -0.839, 6.826], [-8.718, 1.678, 6.826], [-8.718, -3.356, 6.826], [-5.812, 1.678, 6.826], [-7.265, 4.194, 6.826], [-2.906, 1.678, 6.826], [-4.359, 4.194, 6.826], [-4.359, -0.839, 6.826], [-11.624, -3.356, 6.826], [-1.453, 4.194, 6.826], [-2.906, 6.711, 6.826], [-10.171, -2.517, 8.279], [-11.624, 0.0, 8.279], [-7.265, -2.517, 8.279], [-8.718, 0.0, 8.279], [-10.171, 2.517, 8.279], [-5.812, 0.0, 8.279], [-7.265, 2.517, 8.279], [-2.906, 0.0, 8.279], [-4.359, 2.517, 8.279], [-5.812, 5.033, 8.279], [0.0, 0.0, 8.279], [-1.453, 2.517, 8.279], [-2.906, 5.033, 8.279], [-10.166, -0.843, 9.669], [-11.614, 1.659, 9.656], [-7.268, -0.818, 9.703], [-8.72, 1.695, 9.688], [-8.715, -3.347, 9.678], [-5.83, 1.683, 9.706], [-7.277, 4.209, 9.704], [-2.913, 1.675, 9.656], [-4.371, 4.196, 9.675], [-4.374, -0.836, 9.692], [-11.609, -3.379, 9.651], [-1.443, 4.173, 9.656], [-2.903, 6.697, 9.653], [-10.184, -2.538, 11.078], [-11.618, -0.043, 11.076], [-7.309, -2.472, 11.12], [-8.761, 0.026, 11.102], [-10.205, 2.519, 11.085], [-5.823, 0.044, 11.177], [-7.301, 2.567, 11.142], [-2.866, 0.004, 11.098], [-4.35, 2.534, 11.129], [-5.81, 5.064, 11.152], [-1.421, 7.502, 11.061], [-1.404, 2.474, 11.056], [-2.854, 5.01, 11.077], [-10.221, -0.906, 12.482], [-11.632, 1.57, 12.476], [-7.384, -0.761, 12.532], [-8.837, 1.715, 12.493], [-8.804, -3.371, 12.488], [-5.804, 1.789, 12.536], [-7.349, 4.3, 12.544], [-2.793, 1.719, 12.332], [-4.227, 4.258, 12.377], [-4.222, -0.752, 12.446], [-11.586, -3.485, 12.46], [-1.382, 4.076, 12.431], [-2.805, 6.689, 12.352], [-2.72, 4.342, 14.012], [-1.379, 2.09, 13.918], [-1.443, 7.28, 13.903], [-5.27, 3.532, 13.931], [-3.956, 1.225, 13.913], [-4.031, 6.576, 14.002], [-7.758, 2.818, 14.019], [-6.47, 0.536, 14.09], [-5.125, -1.706, 13.989], [-10.348, 2.503, 13.927], [-8.984, 0.067, 13.942], [-7.619, -2.359, 13.97], [-0.05, 4.86, 13.914], [-10.273, -2.608, 13.92], [-2.051, 5.637, 16.231], [-0.703, 3.305, 16.228], [0.644, 0.962, 16.22], [-4.669, 5.044, 16.253], [-3.318, 2.726, 16.212], [-1.958, 0.413, 16.208], [-7.235, 4.443, 16.273], [-5.886, 2.127, 16.28], [-4.546, -0.191, 16.278], [-9.829, 3.934, 16.25], [-8.486, 1.573, 16.279], [-7.136, -0.778, 16.29], [-11.083, 1.12, 16.227], [-9.732, -1.249, 16.237], [-2.683, 4.149, 18.525], [-1.334, 1.812, 18.525], [-1.438, 7.026, 18.525], [-5.278, 3.61, 18.525], [-3.928, 1.273, 18.525], [-4.032, 6.486, 18.525], [-7.872, 3.071, 18.525], [-6.523, 0.734, 18.525], [-5.174, -1.603, 18.525], [-10.467, 2.532, 18.525], [-9.118, 0.195, 18.525], [-7.768, -2.142, 18.525], [-0.088, 4.689, 18.525], [-10.363, -2.682, 18.525], [-2.06, 5.588, 20.76], [-0.711, 3.251, 20.76], [0.638, 0.914, 20.76], [-4.655, 5.048, 20.76], [-3.306, 2.711, 20.76], [-1.956, 0.374, 20.76], [-7.25, 4.509, 20.76], [-5.9, 2.172, 20.76], [-4.551, -0.165, 20.76], [-9.844, 3.97, 20.76], [-8.495, 1.633, 20.76], [-7.146, -0.704, 20.76], [-11.09, 1.094, 20.76], [-9.74, -1.243, 20.76]]}, "work_of_adhesion_is_capped": "The calculated work to part is larger than the metal's own work of cohesion, so the work of adhesion is the latter. The work to part is the interface's, and a margin of under about 0.1 J/m² doesn't settle which would break first.", "notes_on_the_results": {"warnings": ["The ceramic's top, from which the height is taken, is at its highest C, and 0.31 Å above the bare face's. Of the atoms in its outer 1 Å, 13 of 13 C have risen by 0.10 to 0.31 Å."]}, "run_times": ["search of a film's placings with PET-MAD (134 atoms): 112 s on 16 vCPUs (AMD EPYC).", "r²SCAN+rVV10 relaxation of a slab, 6 runs (56 to 134 atoms): 36 to 1,285 s each on 16 vCPUs (AMD EPYC, Intel Xeon)."]}